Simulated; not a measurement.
{"material": "HfO2 with Nd on 6.25% of the cation sites and compensating vacancies on 1.56% of the O sites, as a (111) film at +2% biaxial strain", "wanted": "its permittivity, stiffness and piezoelectric constants", "series": ["HfO2 with 2 X on cation sites and 1 anion vacancy, in a cell of 32 formula units, as a (111) film at +2% strain: the element X changes", "Fluorite oxides with 2 Nd on cation sites and 1 anion vacancy, in a cell of 32 formula units, as a (111) film at +2% strain: the host changes", "HfO2 with 2 Nd on cation sites and 1 anion vacancy, in a cell of 32 formula units, as a (111) film: the strain changes"], "method": "Plane-wave PAW DFT in our DFT code, at 0 K, in a neutral periodic cell of 32 formula units, Hf30Nd2O63, with a smooth cutoff centred at 570 eV (510 in HSE06). Structures were searched with the learned potential PET-MAD, and relaxed on the forces of r²SCAN+rVV10. The cations are in one fixed quasi-random arrangement. Vacancies and guest anions are on the lowest sites that a search of each stress-free phase found. The search for the tetragonal phase leans against forms in which Hf and Zr lose their eighth bond, so such a form can lie lower. The film is a bulk cell with no surfaces, whose plane is held at this strain from the same composition's stress-free polar phase (positive is tensile). It can stretch and shear out of that plane. The other phases are clamped to that plane, each in the lowest of the orientations that fit it best. One that wasn't found may last in an orientation that fits less well. The 4f shell of Nd is held in the core. Values in r²SCAN, PBEsol and LDA are each relaxed again in that functional, on its own lattice. Gaps are between the last filled and the first empty level on four k-points that include Γ, after a search for lower electronic states, and HSE06's are on the r²SCAN+rVV10 structures. Optical permittivities and Born charges are by perturbation theory, on k-points that our DFT code refines. The ions' harmonic response, the stiffness and the Berry phases are by finite differences on the k-point (¼, ¼, ¼).", "definitions": "Permittivities are relative and at fixed strain, stiffnesses are at fixed field, and piezoelectric constants are the proper ones. All are those of one domain, with no part from moving walls, hopping defects or a change of phase. Axes 1, 2 and 3 are x, y and z, which lie along or near each cell's a, b and c. In the polar phase a is the long axis, and c points along the polarisation as counted from the fluorite structure. The tetragonal phase has a cell like the fluorite's, and its fourfold axis is that of its largest shift, which is usually a. d33f is along the normal of the film, with the plane across it clamped. A mean is a third of the trace. Stiffnesses are the slopes of the stress in the strained state, and C13 is that of σ3. The effective polar frequency is that at which one vibration with all the Born charges' strength would give the ions' part of the permittivity. The shifts are means along axis 3, for a field or a strain along it, and linearity is tested only there. Coordinations are Hoppe's effective ones.", "known_errors": ["Mean errors of r²SCAN+rVV10 against measurements at room temperature, with marks that were set beforehand: monoclinic and polar fluorites' static permittivity, 17% on 4 values (mark 25%); bulk yttria-stabilised zirconia's static permittivity, 21% on 4 values (mark 20%) and 44% on 1 change with doping, which misses; doped tetragonal and cubic films' static permittivity, 41% on 6 values (mark 25%), which misses; yttria-stabilised zirconia's optical permittivity, 9% on 1 value (mark 10%).", "For HfO2 and its alloys alone, the sizes were off by these amounts: static permittivity −31 to +145% (8 values).", "For ZrO2 and its alloys alone, the sizes were off by these amounts: static permittivity −11 to +27% (6 values); optical permittivity +9% (1 value).", "Laboratories differ by up to about half on these permittivities. Stiffnesses, piezoelectric constants, strained films and uncompensated vacancies weren't checked against measurements.", "Against denser k-meshes, in one or two doped cells, the semilocal permittivities, stiffnesses and e33 moved by 0.2% at most, and the shears' e by under 2%, but the one k-point splits tetragonal HfO2's two equal principal values by up to 6%.", "In 16 polar cells VASP, along our DFT code's patterns of shifts, differed on average by 2.9% in the ions' part of ε33, 3.7% in e33 and 0.6% in C33.", "In 3 doped hafnias, the standard deviation between two or three quasi-random arrangements was 0 to 2% in the monoclinic phase's mean static permittivity, 1 to 5% in the polar one's, 18 to 39% in the tetragonal one's and 7 to 43% in e33.", "In 5 doped zirconias, the standard deviation between two or three quasi-random arrangements was 0 to 1% in the monoclinic phase's mean static permittivity, 1 to 10% in the polar one's, 2 to 7% in the tetragonal one's and 3 to 32% in e33."], "doubts": ["Some of these results are doubtful; see the notes after them."], "phases": {"polar orthorhombic (Pca2₁)": {"mean_static_permittivity": {"r²SCAN+rVV10": 24.9, "r²SCAN": 26.1, "PBEsol": 26.5, "LDA": 24.7}, "static_permittivity_normal_to_the_film": {"r²SCAN+rVV10": 23.1, "r²SCAN": 24.0, "PBEsol": 24.6, "LDA": 23.3}, "static_permittivity_11_22_33": {"r²SCAN+rVV10": [20.7, 25.8, 28.3], "r²SCAN": [21.1, 27.5, 29.8], "PBEsol": [22.0, 28.1, 29.5], "LDA": [20.9, 26.2, 26.9]}, "mean_optical_permittivity": {"r²SCAN+rVV10": 4.69, "r²SCAN": 4.65, "PBEsol": 5.08, "LDA": 5.11}, "e33_C_per_m2": {"r²SCAN+rVV10": -1.63, "r²SCAN": -1.8, "PBEsol": -1.59, "LDA": -1.5}, "e31_C_per_m2": {"r²SCAN+rVV10": -2.77, "r²SCAN": -3.54, "PBEsol": -2.7, "LDA": -1.92}, "e32_C_per_m2": {"r²SCAN+rVV10": -2.01, "r²SCAN": -2.19, "PBEsol": -1.92, "LDA": -1.68}, "e15_C_per_m2": {"r²SCAN+rVV10": -0.45, "r²SCAN": -0.63, "PBEsol": -0.47, "LDA": -0.28}, "e24_C_per_m2": {"r²SCAN+rVV10": 0.6, "r²SCAN": 0.55, "PBEsol": 0.65, "LDA": 0.72}, "d33f_pm_per_V": {"r²SCAN+rVV10": -1.38, "r²SCAN": -1.54, "PBEsol": -0.76, "LDA": -0.29}, "C11_C22_C33_GPa": {"r²SCAN+rVV10": [287, 362, 363], "r²SCAN": [229, 354, 355], "PBEsol": [273, 348, 347], "LDA": [333, 371, 367]}, "C23_C13_C12_GPa": {"r²SCAN+rVV10": [108, 75, 100], "r²SCAN": [101, 51, 77], "PBEsol": [105, 74, 97], "LDA": [117, 99, 124]}, "C44_C55_C66_GPa": {"r²SCAN+rVV10": [82, 62, 103], "r²SCAN": [80, 48, 95], "PBEsol": [76, 55, 95], "LDA": [82, 69, 106]}, "gap_eV": {"r²SCAN+rVV10": 3.94, "r²SCAN": 3.99, "PBEsol": 3.49, "LDA": 3.46, "HSE06": 5.02}, "lattice_constants_A": {"r²SCAN+rVV10": [5.301, 5.085, 5.115], "r²SCAN": [5.321, 5.1, 5.129], "PBEsol": [5.296, 5.086, 5.112], "LDA": [5.245, 5.043, 5.068]}, "what_explains_them_in_r²SCAN+rVV10": {"angles_deg": [91.4, 91.5, 91.3], "volume_per_cation_site_A3": 34.44, "density_g_per_cm3": 10.022, "by_element": {"Nd": {"coordination": 6.5, "bond_A": 2.362, "bader_charge_e": 2.21, "mean_born_charge_e": 4.13, "shift_against_O_pm_per_MV_per_cm": 1.31, "shift_against_O_pm_per_percent_of_strain": -2.25}, "Hf": {"coordination": 6.5, "bond_A": 2.137, "bader_charge_e": 2.73, "mean_born_charge_e": 5.18, "shift_against_O_pm_per_MV_per_cm": 1.0, "shift_against_O_pm_per_percent_of_strain": -1.1}, "O": {"coordination": 3.3, "bond_A": 2.144, "bader_charge_e": -1.37, "mean_born_charge_e": -2.6}}, "mean_stress_in_the_plane_GPa": 6.4, "anions'_mean_polar_shift_A": 0.254, "vacancies'_and_guest_anions'_sites": [{"what": "anion vacancy", "bonded_sites": ["Hf", "Hf", "Nd"], "nearest_dopant_A": 2.1}], "effective_polar_frequency_per_cm": 271, "ions'_part_of_the_permittivity_33": {"linear": 23.6, "between fields of ±1 MV/cm": 23.7}, "with_the_ions_clamped": {"e33_C_per_m2": 0.56, "C33_GPa": 421}, "ions'_part_of_e33_C_per_m2": {"linear": -2.18, "between strains of ±0.5%": -2.18}}}, "tetragonal (P4₂/nmc)": {"orientation": "It has its fourfold axis at about 55° to the film's normal.", "mean_static_permittivity": {"r²SCAN+rVV10": 29.3, "r²SCAN": 30.7, "PBEsol": 30.8, "LDA": 29.4}, "static_permittivity_normal_to_the_film": {"r²SCAN+rVV10": 24.1, "r²SCAN": 24.5, "PBEsol": 25.0, "LDA": 23.8}, "static_permittivity's_principal_values": {"r²SCAN+rVV10": [22.1, 27.1, 38.9], "r²SCAN": [22.6, 27.1, 42.6], "PBEsol": [23.4, 28.4, 40.5], "LDA": [22.3, 28.5, 37.6]}, "mean_optical_permittivity": {"r²SCAN+rVV10": 4.67, "r²SCAN": 4.64, "PBEsol": 5.06, "LDA": 5.09}, "gap_eV": {"r²SCAN+rVV10": 4.89, "r²SCAN": 4.91, "PBEsol": 4.35, "LDA": 4.31, "HSE06": 6.07}, "lattice_constants_A": {"r²SCAN+rVV10": [5.184, 5.154, 5.113], "r²SCAN": [5.2, 5.167, 5.126], "PBEsol": [5.175, 5.154, 5.108], "LDA": [5.128, 5.11, 5.066]}, "share_of_Hf_and_Zr_with_eight_bonds_of_those_that_vacancies_allow": {"r²SCAN+rVV10": 0.3, "r²SCAN": 0.23, "PBEsol": 0.3, "LDA": 0.3}, "what_explains_them_in_r²SCAN+rVV10": {"angles_deg": [90.7, 92.8, 91.9], "volume_per_cation_site_A3": 34.09, "density_g_per_cm3": 10.125, "by_element": {"Nd": {"coordination": 7.5, "bond_A": 2.395, "bader_charge_e": 2.22, "mean_born_charge_e": 4.12, "shift_against_O_pm_per_MV_per_cm": 0.97}, "Hf": {"coordination": 6.5, "bond_A": 2.132, "bader_charge_e": 2.73, "mean_born_charge_e": 5.18, "shift_against_O_pm_per_MV_per_cm": 1.22}, "O": {"coordination": 3.3, "bond_A": 2.143, "bader_charge_e": -1.37, "mean_born_charge_e": -2.6}}, "mean_stress_in_the_plane_GPa": 2.6, "anions'_mean_tetragonal_shift_along_a_b_c_A": [0.25, 0.02, 0.1], "vacancies'_and_guest_anions'_sites": [{"what": "anion vacancy", "bonded_sites": ["Hf", "Hf", "Hf", "Hf"], "nearest_dopant_A": 4.1}], "effective_polar_frequency_per_cm": 245, "ions'_part_of_the_permittivity_33": {"linear": 29.1, "between fields of ±1 MV/cm": 29.2}}}, "monoclinic (P2₁/c)": {"orientation": "It has its long axis (when stress-free) at about 55° to the film's normal, its twofold axis at about 55° to the film's normal and the normal within its obtuse angle.", "mean_static_permittivity": {"r²SCAN+rVV10": 18.8, "r²SCAN": 19.2, "PBEsol": 19.7, "LDA": 18.8}, "static_permittivity_normal_to_the_film": {"r²SCAN+rVV10": 19.4, "r²SCAN": 19.7, "PBEsol": 20.2, "LDA": 19.2}, "static_permittivity's_principal_values": {"r²SCAN+rVV10": [16.2, 19.5, 20.8], "r²SCAN": [16.2, 20.0, 21.4], "PBEsol": [16.6, 20.5, 21.9], "LDA": [16.1, 19.5, 20.8]}, "mean_optical_permittivity": {"r²SCAN+rVV10": 4.69, "r²SCAN": 4.65, "PBEsol": 5.08, "LDA": 5.11}, "gap_eV": {"r²SCAN+rVV10": 4.05, "r²SCAN": 4.14, "PBEsol": 3.58, "LDA": 3.51, "HSE06": 5.11}, "lattice_constants_A": {"r²SCAN+rVV10": [5.124, 5.319, 4.969], "r²SCAN": [5.147, 5.329, 4.984], "PBEsol": [5.124, 5.321, 4.963], "LDA": [5.071, 5.281, 4.92]}, "what_explains_them_in_r²SCAN+rVV10": {"angles_deg": [90.4, 95.3, 90.7], "volume_per_cation_site_A3": 33.71, "density_g_per_cm3": 10.237, "by_element": {"Nd": {"coordination": 6.2, "bond_A": 2.325, "bader_charge_e": 2.19, "mean_born_charge_e": 4.14, "shift_against_O_pm_per_MV_per_cm": 0.75}, "Hf": {"coordination": 6.6, "bond_A": 2.124, "bader_charge_e": 2.71, "mean_born_charge_e": 5.13, "shift_against_O_pm_per_MV_per_cm": 0.54}, "O": {"coordination": 3.3, "bond_A": 2.127, "bader_charge_e": -1.36, "mean_born_charge_e": -2.58}}, "mean_stress_in_the_plane_GPa": -2.1, "vacancies'_and_guest_anions'_sites": [{"what": "anion vacancy", "bonded_sites": ["Hf", "Hf", "Nd"], "nearest_dopant_A": 2.1}], "effective_polar_frequency_per_cm": 328, "ions'_part_of_the_permittivity_33": {"linear": 15.0, "between fields of ±1 MV/cm": 15.0}}}}, "changes": {"from": "HfO2 with Nd on 6.25% of the cation sites and compensating vacancies on 1.56% of the O sites, as a (111) film at 0% biaxial strain", "the polar phase's static permittivity normal to the film": {"r²SCAN+rVV10": 1.5, "r²SCAN": 1.7, "PBEsol": 1.7, "LDA": 1.6, "methods_agree_on_the_sign": "yes"}, "the polar phase's e33, in C/m²": {"r²SCAN+rVV10": -0.19, "r²SCAN": -0.48, "PBEsol": -0.23, "LDA": 0.01, "methods_agree_on_the_sign": "too close to tell"}, "the polar phase's d33 with its plane clamped, in pm/V": {"r²SCAN+rVV10": 1.27, "r²SCAN": 1.36, "PBEsol": 1.68, "LDA": 1.76, "methods_agree_on_the_sign": "yes"}, "the tetragonal phase's static permittivity normal to the film, with its fourfold axis at about 55° to the film's normal": {"r²SCAN+rVV10": -10.9, "r²SCAN": -14.7, "PBEsol": -12.3, "LDA": -5.5, "methods_agree_on_the_sign": "yes", "note": "In at least one method the other case's tetragonal cell is far from its pure phase."}}, "r²SCAN+rVV10_structure_of_the_polar_phase": {"cell_A": [[10.6, -0.115, -0.139], [-0.126, 10.168, -0.139], [-0.126, -0.115, 10.228]], "fractional_positions": {"Nd": "0.9901 0.9948 0.9964; 0.7583 0.5024 0.7502", "Hf": "0.9850 0.9901 0.5010; 0.0210 0.7513 0.7424; 0.0200 0.7558 0.2464; 0.9860 0.4882 0.9996; 0.9836 0.4893 0.4979; 0.0142 0.2605 0.7490; 0.0154 0.2622 0.2513; 0.7657 0.9893 0.7421; 0.7677 0.9978 0.2560; 0.7369 0.7681 0.0178; 0.7368 0.7603 0.4962; 0.7664 0.4924 0.2504; 0.7336 0.2565 0.0017; 0.7347 0.2551 0.4996; 0.4832 0.9888 0.9987; 0.4821 0.9918 0.4972; 0.4936 0.7606 0.7381; 0.5138 0.7569 0.2472; 0.4858 0.4870 0.0056; 0.4878 0.4868 0.5055; 0.5141 0.2507 0.7485; 0.5164 0.2573 0.2488; 0.2605 0.9945 0.7516; 0.2674 0.9959 0.2493; 0.2374 0.7538 0.0001; 0.2341 0.7591 0.4971; 0.2712 0.4892 0.7522; 0.2700 0.4937 0.2547; 0.2336 0.2623 0.0054; 0.2337 0.2570 0.5018", "O": "0.8447 0.8413 0.8666; 0.8870 0.8544 0.6242; 0.8632 0.8604 0.3779; 0.8774 0.8497 0.1353; 0.9483 0.5918 0.8231; 0.8289 0.5979 0.5529; 0.9363 0.5900 0.3128; 0.8109 0.5880 0.0500; 0.8710 0.3432 0.8798; 0.8865 0.3555 0.6217; 0.8612 0.3587 0.3748; 0.8852 0.3642 0.1292; 0.9280 0.0893 0.7974; 0.8125 0.0841 0.5619; 0.9353 0.0953 0.3251; 0.8100 0.1000 0.0862; 0.6049 0.8564 0.8782; 0.6275 0.8874 0.6248; 0.6110 0.8906 0.3770; 0.6332 0.9008 0.1286; 0.5907 0.6424 0.6030; 0.6841 0.6608 0.3195; 0.5738 0.6562 0.0765; 0.6076 0.3810 0.8806; 0.6277 0.3779 0.6182; 0.6156 0.3963 0.3740; 0.6350 0.3922 0.1264; 0.6776 0.1437 0.8292; 0.5712 0.1495 0.5774; 0.6785 0.1588 0.3244; 0.5631 0.1589 0.0741; 0.3586 0.8583 0.8712; 0.3793 0.8635 0.6197; 0.3607 0.8591 0.3708; 0.3900 0.8581 0.1216; 0.4527 0.5914 0.8310; 0.3340 0.6036 0.5852; 0.4366 0.5976 0.3353; 0.3252 0.5943 0.0799; 0.3623 0.3583 0.8779; 0.3861 0.3583 0.6284; 0.3649 0.3601 0.3800; 0.3847 0.3579 0.1302; 0.4308 0.0884 0.8243; 0.3186 0.0965 0.5768; 0.4333 0.0951 0.3264; 0.3170 0.0904 0.0723; 0.1209 0.8789 0.8648; 0.1353 0.8945 0.6194; 0.1128 0.8924 0.3752; 0.1455 0.8835 0.1298; 0.1937 0.6517 0.8222; 0.0777 0.6550 0.5701; 0.1842 0.6565 0.3235; 0.0688 0.6599 0.0694; 0.1178 0.3917 0.8784; 0.1381 0.3947 0.6279; 0.1159 0.3938 0.3782; 0.1375 0.4060 0.1282; 0.1753 0.1523 0.8320; 0.0693 0.1603 0.5721; 0.1838 0.1586 0.3247; 0.0745 0.1780 0.0831"}}, "notes_on_the_results": {"doubts": ["In every method the tetragonal cell has distorted with the cell's own period, and only 23 to 30% of the Hf and Zr that could have eight bonds keep them. That can halve its permittivity."]}, "run_times": ["one phase's search with PET-MAD, and its r²SCAN+rVV10 relaxations in our DFT code, 3 runs (95 atoms): 1,102 to 1,686 s each on 4 vCPUs (AMD EPYC).", "one phase's search with PET-MAD, and its r²SCAN+rVV10 relaxations in our DFT code, 3 runs (95 atoms): 1,264 to 2,782 s each on 8 vCPUs (AMD EPYC, Intel Xeon).", "one phase's r²SCAN+rVV10 relaxations in our DFT code as a clamped film, with starts and steps from PET-MAD, 3 runs (95 atoms): 280 to 1,047 s each on 8 vCPUs (Intel Xeon).", "r²SCAN+rVV10 relaxations and responses to fields and strains, for 3 phases, in our DFT code (95 atoms): 4,093 s on 16 vCPUs (AMD EPYC).", "the phases relaxed again in r²SCAN, in our DFT code, with steps from PET-MAD (95 atoms): 527 s on 8 vCPUs (Intel Xeon).", "r²SCAN relaxations and responses to fields and strains, for 3 phases, in our DFT code (95 atoms): 1,863 s on 16 vCPUs (AMD EPYC).", "the phases relaxed again in PBEsol, in our DFT code, with steps from PET-MAD (95 atoms): 442 s on 8 vCPUs (Intel Xeon).", "PBEsol relaxations and responses to fields and strains, for 3 phases, in our DFT code (95 atoms): 1,354 s on 16 vCPUs (Intel Xeon).", "the phases relaxed again in LDA, in our DFT code, with steps from PET-MAD (95 atoms): 386 s on 8 vCPUs (Intel Xeon).", "LDA relaxations and responses to fields and strains, for 3 phases, in our DFT code (95 atoms): 1,305 s on 16 vCPUs (Intel Xeon).", "HSE06 single points in our DFT code, with a search for lower electronic states (95 atoms): 33 s on one H100."]}